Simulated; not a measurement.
{"formula": "Ti2Fe2Rh2InAl", "space_group": "P-4m2", "property": "electric field gradients and quadrupole couplings", "method": {"name": "r²SCAN", "program": "dft", "known_error": "In our tests on 74 crystals, none a known magnet or with a U, 83 quadrupole couplings lay typically 10% from the measured ones, but small ones can be far off, and in four salts with nearly degenerate d orbitals Fe's Mössbauer splittings were mostly 1.6 to 3 times too large."}, "notes": ["The gradients are for atoms at rest. Vzz is the tensor's principal value of largest size. A coupling is the size of eQVzz/h, for the isotope's tabulated quadrupole moment Q (Stone, IAEA, INDC(NDS)-0833, 2021). A site's number counts its element's sites in the structure's order.", "Spin–orbit coupling is left out, which can move the gradients at and beside In. In our tests it moved some heavy elements' by next to nothing, and Bi's in Bi₂Se₃ by over half.", "The gradients are those of the magnetic state, whose order, uneven filling of the orbitals or slight distortion can give a site a gradient or an asymmetry that the structure's symmetry forbids. Where it makes a site's atoms differ, the largest is given. An NQR line leaves out the hyperfine field of that order, which would split it.", "The remaining notes are on the crystal's structure and ground state.", "r²SCAN puts the magnetic metals Cr, Fe and Co too low in energy beside many of their compounds, so one that has been made can seem unstable, most of all where that element is among its competing phases.", "r²SCAN can give a metal moments that are too large, or that the real one lacks, and can choose the wrong order."], "caution": "Some of these results are doubtful; see the notes after them.", "values": {"sites": {"Ti1": {"Vzz_1e21_V_per_m2": -0.43, "asymmetry": 0.0, "isotope": "49Ti", "quadrupole_coupling_size_MHz": 2.58, "highest_NQR_line_MHz": 0.552}, "Ti2": {"Vzz_1e21_V_per_m2": 2.09, "asymmetry": 0.0, "isotope": "49Ti", "quadrupole_coupling_size_MHz": 12.5, "highest_NQR_line_MHz": 2.67}, "Fe": {"Vzz_1e21_V_per_m2": -5.17, "asymmetry": 0.12}, "Rh": {"Vzz_1e21_V_per_m2": -1.53, "asymmetry": 0.64}, "In": {"Vzz_1e21_V_per_m2": 1.5, "asymmetry": 0.0, "isotope": "115In", "quadrupole_coupling_size_MHz": 28.1, "highest_NQR_line_MHz": 4.68}, "Al": {"Vzz_1e21_V_per_m2": 0.11, "asymmetry": 0.0, "Vzz_axis": "along c", "isotope": "27Al", "quadrupole_coupling_size_MHz": 0.403, "highest_NQR_line_MHz": 0.121}}}, "structure": {"cell": {"a": 4.354, "c": 6.099}, "sites": [["Ti", "1a", 0, 0, 0], ["Ti", "1c", 0.5, 0.5, 0.5], ["Fe", "2g", 0, 0.5, 0.26], ["Rh", "2g", 0, 0.5, 0.7298], ["In", "1b", 0.5, 0.5, 0], ["Al", "1d", 0, 0, 0.5]], "relaxed_in": "r²SCAN", "starting_structure": "a calculated one from the Open Quantum Materials Database"}, "ground_state": {"method": "r²SCAN", "program": "dft", "energy_above_hull_meV_per_atom": 101, "magnetic_order": "antiferromagnetic"}, "notes_on_the_results": {"notes": ["By Löwdin's projections, Al's p orbital along the axis of Vzz holds 0.90 electrons, and the two across it 0.90 each on average. These counts move charge from anions to cations, so they compare only between sites with like neighbours, and to about 0.03 electron. In our tests an imbalance of under 0.2 electron followed the gradient poorly.", "At Ti1, Ti2, Fe, Rh and In, a coarser mesh of k-points may change the gradient by up to a quarter, or by 0.04 × 10²¹ V/m² where it is small."]}, "run_times": {"this_property": ["r²SCAN single point with electric field gradients, 2 runs (8 atoms, spin-polarised): 3.5 min (3,380 k-points) and 9.9 min (1,694 k-points) on 16 vCPUs (AMD EPYC).", "r²SCAN single point (8 atoms, 768 k-points, spin-polarised): 5.6 min on 16 vCPUs (AMD EPYC).", "Together these used 5.1 vCPU-hours."]}}